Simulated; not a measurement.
{"step": "AlH2F* → AlHF* + H*", "face": "NiAl(110)", "about": "Part of a network of reactions for the thermal atomic layer deposition of NiAl on itself. The slab was cut from the crystal at rev-vdW-DF2's lattice (a = 2.881 Å), and is 6.2 Å thick, with its lowest 50% of atoms held and Al and Ni outermost. In rev-vdW-DF2 it had the lowest surface energy of 8 endings of 5 low-index faces that aren't polar, each in its smallest cell, at chemical potentials midway between those of the film's equilibria with its two neighbouring solids. In rev-vdW-DF2's tests of this slab with Cl, CO and an adatom, a finer k-mesh than the energies' moved an energy of adsorption by up to 0.02 eV (1.2%), a wider cell (where the site was the same) by 0.01 eV (1.1%), and more held layers by 0.04 eV (2.9%), where the percentages are of those energies' mean size.", "method": "Plane-wave PAW DFT in our DFT code. rev-vdW-DF2 made the structures and vibrations, from starts that learned potentials proposed, and r²SCAN+rVV10, optB88-vdW and RPBE are single points on those structures. optB88-vdW is close kin to rev-vdW-DF2, so their agreement shows little, and RPBE has no dispersion, so it binds large fragments too weakly. A star marks what is adsorbed. Each fragment is alone in its cell on a clean face, where a film that grows is crowded and rough. Energies are electronic, with no zero-point energy unless they say so. The slab is Al32Ni32, with its lowest 32 atoms held, in a cell of 0.94 nm² by 22.5 Å, with a dipole correction. Its k-mesh is 2×2 shifted for structures and 3×3 for energies, which are extrapolated from a Gaussian smearing of 0.2 eV. Each energy had a search for lower electronic states. rev-vdW-DF2's also tested for a magnet, and the other methods have spin only where it found one. Wavenumbers are with the slab held still, so by the reduced mass the stretch of a bond to one of its atoms is too low, by up to about half where that atom is much the lighter. Reactants and products are each at their lowest found, and apart, from runs that aren't among those timed here. Free molecules and solids were relaxed in rev-vdW-DF2 too, in cells and meshes of their own, and each method has one cutoff for them and the slab. Atoms count as bonded within 1.22 times the sum of their covalent radii plus 0.1 Å, and hollows of different stacking aren't told apart.", "search": "The learned potential PET-MAD began 18 scans and 40 guesses with the bonds half made, and refined the lowest, which it also tried at 24 other places. Another learned potential climbed from 32 copies of the lowest tops. DFT tried 4 of the lowest paths, and a lower one may exist. Moves between sites and conformers are taken to be faster than the step. One calculator jumped between all these structures, which is the likely cause of any warning on its trajectory's energy.", "known_errors": ["Against 15 barriers of small molecules on Ru, Rh, Ir and NiAl, derived from measurements (three are those of functionals that match molecular beams, one of them RPBE), the mean absolute error was 0.41 eV (46% of the mean size) in rev-vdW-DF2, 0.50 (55%) in r²SCAN+rVV10, 0.35 (39%) in optB88-vdW and 0.16 (18%) in RPBE. On average rev-vdW-DF2 put the 7 from the gas 0.56 eV (77%) too low, the 5 splittings on the surface 0.29 eV (31%) too low and the 3 recombinations 0.28 eV (22%) too high. In rev-vdW-DF2, 29 differences between them of over 0.2 eV (0.87 on average) were 58% off, and 86% had the right sign. So rev-vdW-DF2 missed our pass mark (0.2 eV and 25%, with differences under 50% off and 85% right in sign). RPBE met it. Trends between faces are barely tested. No measured case had a halogen, a precursor or a large ligand, or was on Mo or a silicide.", "In all 26 whole reactions that were checked against tabulated enthalpies (of metal halides, carbonyls and RuO₄), all four methods put the way from the gaseous precursor to the film too far uphill, by a mean 1.6 to 1.9 eV a molecule (47% to 57% of the mean size). Their spread doesn't show this error, and how it's shared among the steps is unknown.", "A random 162 steps were searched again on PET-MAD alone, about three times as hard and from another seed. In rev-vdW-DF2 its top was over 0.1 eV lower (about 14% of a typical barrier) in 24, and that much higher in 11. Only 10 of the lower ones were converged saddles that lead to the products, and those were at most 0.5 eV lower.", "As a test of the program alone, VASP made r²SCAN+rVV10 single points on the same structures for 1099 steps of smaller fragments without spin. Its barriers differed from our DFT code's by a mean 0.004 eV (0.6% of their mean size), and by at most 0.03."], "outcome": "The top is a saddle that was converged on DFT's forces, with a negative curvature along its mode. DFT relaxations from its two sides gave the structures before and after it. Those could stop at 0.05 eV/Å, so either may be a shelf and no true minimum.", "top_above_the_reactants_eV": {"rev-vdW-DF2": 0.09, "r²SCAN+rVV10": 0.08, "optB88-vdW": 0.11, "RPBE": 0.09, "range": "0.03 eV, of values near zero (0.03 eV without RPBE)"}, "top_above_the_free_molecule_eV": {"rev-vdW-DF2": -1.91, "r²SCAN+rVV10": -2.32, "optB88-vdW": -1.82, "RPBE": -1.32, "range": "1.00 eV, 54% of their mean size (0.50 eV without RPBE)", "signs": "agree"}, "reaction_energy_eV": {"rev-vdW-DF2": -0.11, "r²SCAN+rVV10": -0.22, "optB88-vdW": 0.01, "RPBE": -0.22, "range": "0.23 eV, 164% of their mean size (0.23 eV without RPBE)", "signs": "too near zero to tell"}, "rates": {"about": "By transition-state theory, at kT/h over the highest in free energy of the top and the two sides, with no tunnelling, diffusion or count of equivalent paths. Where two fragments meet, a constant is per site, and is to be multiplied by both coverages. The adsorbate's atoms vibrate harmonically on a rigid slab, with imaginary modes and those under 50 cm⁻¹ raised to that, which understates the entropy of what is loosely bound.", "°C": [200, 300, 400], "forward": {"rev-vdW-DF2_zero_point_change_to_the_top_eV": -0.06, "rev-vdW-DF2_prefactor_over_the_top_at_300_°C_per_s": "1.1e+13", "log10_rate_constant_per_s": {"rev-vdW-DF2": [12.7, 12.8, 12.9], "r²SCAN+rVV10": [12.7, 12.8, 12.9], "optB88-vdW": [12.4, 12.6, 12.7], "RPBE": [12.6, 12.7, 12.8], "range": [0.3, 0.2, 0.2], "range_without_RPBE": [0.3, 0.2, 0.2]}}, "backward": {"rev-vdW-DF2_zero_point_change_to_the_top_eV": -0.03, "rev-vdW-DF2_prefactor_over_the_top_at_300_°C_per_s": "3.0e+12", "log10_rate_constant_per_s": {"rev-vdW-DF2": [10.6, 11.0, 11.2], "r²SCAN+rVV10": [9.5, 10.0, 10.4], "optB88-vdW": [11.6, 11.8, 11.9], "RPBE": [9.3, 9.9, 10.3], "range": [2.3, 1.9, 1.6], "range_without_RPBE": [2.1, 1.8, 1.5]}}, "from_the_gas": {"about": "Of an ideal gas that is trapped at every collision, and then either leaves or takes this step, on 15 sites a nm².", "collisions_per_site_and_s_at_10_Pa": [12000.0, 11000.0, 9800.0], "log10_chance_per_collision": {"rev-vdW-DF2": [0.0, 0.0, 0.0], "r²SCAN+rVV10": [0.0, 0.0, 0.0], "optB88-vdW": [0.0, 0.0, 0.0], "RPBE": [0.0, 0.0, 0.0], "range": [0.0, 0.0, 0.0], "range_without_RPBE": [0.0, 0.0, 0.0]}}}, "in_rev-vdW-DF2": {"apart": {"AlH2F*": "Al to 2 Al and 2 Ni; F to 1 Al; H to 1 Ni", "AlHF*": "Al to 2 Al and 2 Ni; H to 1 Ni", "H*": "H to 1 Al and 2 Ni"}, "along_the_path": {"before": {"eV_against_the_top_on_the_structures_mesh": -0.11, "parting_Al1–H3_Å": 1.86, "bonded": "Al to 2 Al and 2 Ni; F to 1 Al; H to 1 Ni"}, "top": {"eV_against_the_top_on_the_structures_mesh": 0.0, "parting_Al1–H3_Å": 2.55, "bonded": "Al to 2 Al and 2 Ni; F to 1 Al; H to 1 Al and 1 Ni"}, "after": {"eV_against_the_top_on_the_structures_mesh": -0.09, "parting_Al1–H3_Å": 3.13, "bonded": "Al to 2 Al and 2 Ni; F to 1 Al; H to 2 Ni"}}, "at_the_top": {"bonds_to_the_slab_Å": {"Al1–Ni(s)": [2.42, 2.46], "Al1–Al(s)": [2.76, 2.9], "F2–Al(s)": [1.92], "H3–Ni(s)": [1.57], "H3–Al(s)": [2.01]}, "own_bonds_Å": {"Al1–F2": 1.82, "Al1–H4": 1.58}, "bader_charge_e": -0.13, "bader_charges_e": {"Al1": 1.91, "F2": -0.96, "H3": -0.4, "H4": -0.69}, "work_function_eV": {"clean": 4.89, "with_it": 4.97}, "d_band_centre_of_the_bonded_atoms_when_clean_eV": -1.53, "largest_move_of_a_slab_atom_Å": 0.18, "wavenumbers_cm-1": "295i 114 145 162 251 296 421 480 508 582 1539 1892", "structure_Å": "Al1 0.00 0.00 1.88; F2 -1.52 1.00 2.01; H3 -1.72 -1.71 1.09; H4 0.48 -0.38 3.34; Al(s) 1.75 -1.29 -0.05; Al(s) -1.74 1.20 0.11; Ni(s) -0.78 -1.27 -0.08; Ni(s) 0.84 1.03 -0.15; Al(s) -3.32 -1.22 -0.03"}}, "notes": ["No barrier was sought between the gas and its adsorbed state."], "run_times": ["a search for a fragment's poses with the learned potential PET-MAD (68 atoms): 183 s on 16 vCPUs (AMD EPYC).", "a search for a step's saddles with the learned potential PET-MAD (68 atoms): 649 s on 16 vCPUs (AMD EPYC).", "rev-vdW-DF2 search for a saddle and its ends in our DFT code, with the learned potential PET-MAD choosing the steps, 2 runs (68 atoms): 260 to 490 s each on 16 vCPUs (AMD EPYC).", "rev-vdW-DF2 relaxation of a slab in our DFT code (64 atoms): 23 s on 16 vCPUs (AMD EPYC).", "rev-vdW-DF2 single point on a slab in our DFT code, with a search for lower electronic states, 3 runs (64 to 68 atoms): 11 to 195 s each on 16 vCPUs (AMD EPYC).", "r²SCAN+rVV10 single point on a slab in our DFT code, with a search for lower electronic states, 2 runs (64 to 68 atoms): 71 to 113 s each on 16 vCPUs (AMD EPYC).", "optB88-vdW single point on a slab in our DFT code, with a search for lower electronic states, 2 runs (64 to 68 atoms): 18 to 38 s each on 16 vCPUs (AMD EPYC).", "RPBE single point on a slab in our DFT code, with a search for lower electronic states, 2 runs (64 to 68 atoms): 17 to 28 s each on 16 vCPUs (AMD EPYC).", "searches for saddles and their ends with a learned potential, and not DFT (68 atoms): 15 s on one shared H100.", "rev-vdW-DF2 force constants of an adsorbate by finite differences in our DFT code (68 atoms): 201 s on 16 vCPUs (AMD EPYC)."]}